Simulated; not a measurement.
{"formula": "ScCrN2", "space_group": "R-3m", "property": "electronic permittivity and Born charges", "method": {"name": "HSE06 perturbation theory, with the ions held, on the structure from r²SCAN, in its magnetic order and averaged over that order's domains", "program": "dft", "known_error": "In our tests of HSE06 on 15 magnetic insulators, beside four in which it gave no value or didn't finish, the electronic permittivity was typically 6% from the measured one, and no crystal's mean error was much over 10%, except in two compounds of Eu, whose values were 20 and 51% too high."}, "notes": ["The indices and the reflectance, at normal incidence, hold well below the gap and above the vibrations, and the polarisability is by Clausius and Mossotti's relation. A single permittivity is a mean over directions, and the single index and the reflectance follow from the mean electronic permittivity. The principal indices are listed lowest first, and the birefringence is their spread.", "Tensors have x along a and y in the plane of a and b, and a Born tensor is that of the atom at its site's listed position, with a row for each direction of the field.", "The structure's stability wasn't tested in HSE06.", "The remaining notes are on the crystal's structure and ground state.", "r²SCAN can choose the wrong magnetic order, or give one to a crystal that really has none."], "caution": "Some of these results are doubtful; see the notes after them.", "structure": {"cell": {"a": 3.064, "c": 14.709}, "sites": [["Sc", "3a", 0, 0, 0], ["Cr", "3b", 0, 0, 0.5], ["N", "6c", 0, 0, 0.2449]], "relaxed_in": "r²SCAN", "starting_structure": "a calculated one from the Alexandria database"}, "values": {"electronic_permittivity": 9.06, "refractive_index": 3.01, "principal_refractive_indices": [2.998, 3.016, 3.016], "birefringence": 0.018, "reflectance_below_the_gap": 0.251, "electronic_polarisability_Å3_per_formula_unit": 6.94, "electronic_permittivity_tensor": [[9.1, 0, 0], [0, 9.1, 0], [0, 0, 8.99]], "born_charges_e": [{"site": "Sc", "mean": 4.18, "tensor": [[3.87, 0, 0], [0, 3.87, 0], [0, 0, 4.81]]}, {"site": "Cr", "mean": 2.41, "tensor": [[2.73, 0, 0], [0, 2.73, 0], [0, 0, 1.77]]}, {"site": "N", "mean": -3.29, "tensor": [[-3.3, 0, 0], [0, -3.3, 0], [0, 0, -3.29]]}]}, "ground_state": {"method": "r²SCAN", "program": "dft", "energy_above_hull_meV_per_atom": 0, "magnetic_order": "antiferromagnetic"}, "notes_on_the_results": {"notes": ["Where the gap without exact exchange is narrow or closed, as it is here, HSE06's electronic permittivity can be far off.", "The remaining notes are on the crystal's structure and ground state.", "A non-collinear magnetic order, of which none was calculated, is likely to be lower.", "In its magnetic order, a distortion shifts atoms by up to 0.04 Å, which is averaged out in the structure that is given.", "Without a U, the gap in r²SCAN of a compound with moments on an open d shell can be several times too narrow."]}, "run_times": {"this_property": ["HSE06 single point (16 atoms, 36 k-points, spin-polarised): 22 s on 16 vCPUs (AMD EPYC).", "HSE06 DFPT permittivity and Born charges with their ground state (16 atoms, 36 k-points, further k-points of its own for the field's response, spin-polarised): 30 min on 16 vCPUs (AMD EPYC).", "Together these used 8.1 vCPU-hours."]}}